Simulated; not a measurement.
{"formula": "HfTi4Ta", "space_group": "C2/m", "property": "magnetocrystalline anisotropy and orbital moments", "method": {"name": "r²SCAN with spin–orbit coupling, in the projected form, by second variation, summed by tetrahedra, without the spins' canting", "program": "dft", "known_error": "On 20 ferromagnetic metals in our tests, given their measured structures and orders, it had the measured easy direction for 16 and the anisotropy constant within a factor of two for 10, but another order can reverse its sign. r²SCAN has no unique form for spins that can tilt. On 60 random magnets with small cells, in the DFT code but with smearing, older PAW data and coarser k-meshes, the spin–orbit part in its multicollinear form, which we trust less, differed from the projected form's by a median of 21%, and had the other sign for 6."}, "notes": ["With so heavy an element, second variation can be a third off a self-consistent result.", "The anisotropy is for 0 K, and includes the dipolar energy. We haven't tested the orbital moments against measurements.", "The remaining notes are on the crystal's structure and ground state.", "r²SCAN can give a metal moments that are too large, or that the real one lacks, and can choose the wrong order."], "caution": "The crystal's structure or ground state is in some doubt; see the notes after the results.", "structure": {"cell": {"a": 10.646, "b": 3.337, "c": 6.585, "beta": 108.18}, "sites": [["Hf", "2a", 0, 0, 0], ["Ti", "4i", 0.3261, 0, 0.1803], ["Ti", "4i", 0.3337, 0, 0.6468], ["Ta", "2c", 0, 0, 0.5]], "relaxed_in": "r²SCAN", "starting_structure": "a calculated one from the Alexandria database"}, "values": {"anisotropy_constant_MJ_per_m3": 2.06, "anisotropy_energy_meV_per_magnetic_atom": 0.36, "easy_axis": "[0.01 1 −0.49]", "hard_axis": "[0.05 1 0.55]", "direction_is_clear_of_the_k_point_error": true, "orbital_moments_μB": {"spins along [0.01 1 −0.49]": {"Ti1": -0.042, "Ti2": -0.041}, "spins along [1 −0.26 0.40]": {"Ti1": -0.036, "Ti2": -0.038}}}, "ground_state": {"method": "r²SCAN", "program": "dft", "energy_above_hull_meV_per_atom": 99, "magnetic_order": "antiferromagnetic"}, "notes_on_the_results": {"notes": ["In the calculated order, spins are opposed in half of the Ti2–Ti2 pairs at 2.75 Å and in half of the Ti1–Ti2 pairs at 2.86 Å. An element's sites are numbered as they come in the structure. The real crystal's pattern can be another.", "Spin–orbit coupling is added to the collinear state by second variation. In r²SCAN the spin moments within atomic spheres are Ti1 ±0.95, Ti2 ±0.90 μB.", "The easiest direction is [0.01 1 −0.49]. Spins along [1 −0.26 0.40] cost 0.358 meV per magnetic atom more, and along [0.05 1 0.55], the hardest, 0.748. The barrier between the first two is K = 2.06 MJ/m³, to within about 0.08 from the k-points and how they are summed. The order has less symmetry than the crystal, and this is for the domain whose spins are reversed by the shortest step along [110] and kept by that along [1 −1 0].", "In meV per magnetic atom, the energy along [1 −0.26 0.40] less that along [0.01 1 −0.49] is made of +0.349 from spin–orbit coupling in second variation with smearing, +0.006 from removing the smearing and +0.003 from the dipolar fields between the atoms (without a sample's shape). Half the change in each element's spin–orbit energy is Hf +0.196, Ti −0.024, Ta +0.191. That splits what two elements cause together equally between them, and would add up to the first part if second order were exact.", "Orbital moments are means over a site's atoms, projected on orthogonalised (Löwdin) atomic orbitals, in second variation, and positive where parallel to the atom's spin.", "The dipolar part is summed over the spin density of the run without spin–orbit coupling. It leaves out each atom's field on itself, taking an atom to be all the points that lie nearest to it.", "In its projected form, r²SCAN sees the spin density only along the direction that is being tested, so a tilt of the spins away from that direction has no exchange field. Symmetry lets the spins cant when they lie along some of these directions. The projected form leaves out the energy of that canting, which can exceed the whole anisotropy, and reverse its sign.", "The finest k-mesh has 1,400 points. The directions' energies are summed on it by tetrahedra, which have no smearing but converge more slowly with the k-mesh. The density, the spin and orbital moments and the elements' shares have a Gaussian smearing of 0.1 eV. The PAW data and the cutoff, of 396 eV, are the defaults of the DFT code.", "The remaining notes are on the crystal's structure and ground state.", "In its magnetic order, a distortion strains the crystal by up to 1.7% and shifts atoms by up to 0.01 Å, which is averaged out in the structure that is given."]}, "run_times": {"this_property": ["r²SCAN single point (12 atoms, 175 k-points, spin-polarised): 34 s on 8 vCPUs (Intel Xeon).", "NumPy and SciPy, dipolar sum over the spin density: 3 s on 8 vCPUs (Intel Xeon).", "r²SCAN single point with force-theorem magnetic anisotropy, continued from the converged state (12 atoms, 175 k-points, 1,400-point k-mesh for the non-self-consistent bands, spin-polarised): 9.1 min on 8 vCPUs (Intel Xeon).", "Together these used 78 vCPU-minutes."]}}